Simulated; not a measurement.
{"formula": "Sc2Mg3Fe2", "space_group": "Cmmm", "property": "orbital make-up of the electronic states", "method": {"name": "r²SCAN, with Löwdin's projections of the states", "program": "our DFT code", "known_error": "In our tests on 61 crystals, our DFT code and VASP agreed within 0.05 eV on a centre and 1 point on a share nine times in ten, but another choice of orbitals often changes a share by 10 to 60% of itself, and typically moves a centre by 0.1 eV, or by 0.3 for an early metal's d and 0.7 for a metal's p."}, "notes": ["Our DFT code projects the states on free atoms' orbitals, made orthogonal by Löwdin's method, and our own script averages over energy, so counts and shares are approximate.", "A shell's centre is the mean energy of the middle 80% of its filled states, over all its element's atoms, and its marks are the means around their 10% and 90% points. Its count includes its share of the bonds, so a formally empty shell has one too.", "Energies are from the Fermi level, and states are counted down to −12 eV, or −17 for Sc 3d. A shell may have gaps between its marks, so its centre is a mean and needn't be a level. Weight in a distant band can pull a mark far out, and the centre too.", "Densities of states are of both spins, and are converged to about 5%, except beside narrow peaks and in dips. Those at the Fermi level are averaged over about 0.1 eV, so beside a steep edge they take in its tail.", "The d shell of Sc is wide enough to take in part of the neighbours' states, so its weight in the filled states and at the Fermi level can be too high.", "The remaining notes are on the crystal's structure and ground state.", "r²SCAN puts the magnetic metals Cr, Fe and Co too low in energy beside many of their compounds, so one that has been made can seem unstable, most of all where that element is among its competing phases.", "r²SCAN can give a metal moments that are too large, or that the real one lacks, and can choose the wrong order."], "caution": "Some of these results are doubtful; see the notes after them.", "values": {"filled_shells": {"Sc 3d": {"electrons_per_atom": 2.0, "centre_eV": -1.57, "lower_mark_eV": -3.5, "upper_mark_eV": -0.3}, "Fe 3d": {"electrons_per_atom": 6.8, "centre_eV": -2.37, "lower_mark_eV": -3.8, "upper_mark_eV": -0.7}}, "states_at_the_fermi_level_per_eV_per_atom": 0.42, "mean_states_per_eV_per_atom_in_ranges_from_the_fermi_level": {"−1.5 to 0 eV": 0.76, "−0.3 to 0 eV": 0.61, "0 to 0.3 eV": 0.4, "0 to 1.5 eV": 0.74}, "shares_at_the_fermi_level_percent": {"Sc 3d": 33, "Fe 3d": 24, "the rest": 43}, "states_at_the_fermi_level_per_eV_per_atom_of_its_element": {"Sc 3d": 0.49, "Fe 3d": 0.35}}, "structure": {"cell": {"a": 3.833, "b": 21.285, "c": 3.413}, "sites": [["Sc", "4i", 0, 0.1758, 0], ["Mg", "2a", 0, 0, 0], ["Mg", "4j", 0, 0.4164, 0.5], ["Fe", "4j", 0, 0.282, 0.5]], "relaxed_in": "r²SCAN", "starting_structure": "a guess, made by putting other elements into a structure that a learned potential had relaxed, and scaling its cell"}, "ground_state": {"method": "r²SCAN", "program": "our DFT code", "energy_above_hull_meV_per_atom": 82, "magnetic_order": "antiferromagnetic"}, "notes_on_the_results": {"notes": ["Within 1.5 eV of the Fermi level the density of states, per eV and atom and averaged over about 0.1 eV, is highest (0.98) at −0.45 eV. Within 1.5 eV of the Fermi level it is lowest (0.39) at +0.15 eV.", "The rest of the states lies in shells that aren't named, such as most elements' outer s, or in no orbital, as between the atoms. At the Fermi level it is so large that the named shells are a poor description. Most metals' empty p shells aren't projected on, so their neighbours' counts and shares take in part of that weight."]}, "run_times": {"this_property": ["Our DFT code, r²SCAN single point with density of states (14 atoms, 270 k-points, 1,292-point k-mesh for the density of states, spin-polarised): 68 s on 16 vCPUs (AMD EPYC)."]}}